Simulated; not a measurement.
{"material": "amorphous Ta₅₂Ti₂₁Nb₇Te₂₀ oxide", "nominal_atomic_percent": {"Nb": 2.12, "O": 69.65, "Ta": 15.78, "Te": 6.07, "Ti": 6.37}, "how_its_cells_were_made": "The learned potential PET-MAD-S 1.6 cooled 6 melts of about 100 atoms (starting temperature 3800 to 4300 K) at 83 to 95 K/ps, with its pressure corrected to DFT's, to 45% of their starting temperature, and then to 300 K in a few ps. VASP, in r²SCAN+rVV10 without spin, then relaxed each glass's atoms and volume at 0 K. Springs kept the hot anions from pairing. So fast a quench leaves more disorder than a real glass has, and the composition may really crystallise or unmix.", "cell": "Number 4 of 6. One cell's values scatter about the glass's.", "atoms_in_the_cell": {"Nb": 3, "O": 69, "Ta": 15, "Te": 6, "Ti": 6}, "structure": {"method": "A learned potential's quench, last relaxed in r²SCAN+rVV10 by our DFT code.", "cubic_cell_side_angstrom": 10.98, "positions_angstrom": {"Nb": [[4.42, 6.5, 0.95], [8.07, 5.29, 5.33], [6.11, 1.81, 8.18]], "O": [[4.69, 0.11, 4.38], [6.31, 9.36, 3.23], [4.27, 1.15, 8.83], [2.66, 2.15, 10.41], [8.62, 8.02, 1.84], [4.88, 2.43, 0.36], [2.49, 9.95, 3.54], [4.74, 0.05, 1.58], [8.89, 9.17, 4.11], [2.8, 2.27, 2.22], [7.7, 7.79, 6.28], [1.59, 8.68, 8.08], [1.05, 7.46, 2.41], [9.41, 10.88, 0.58], [3.49, 8.13, 1.81], [9.7, 6.74, 9.57], [1.07, 3.39, 5.06], [2.37, 8.16, 5.46], [8.62, 1.04, 9.23], [4.68, 2.67, 7.15], [9.88, 2.0, 7.23], [7.53, 0.89, 4.39], [5.19, 8.38, 7.88], [0.99, 5.94, 6.68], [10.69, 10.18, 9.35], [0.8, 10.53, 5.83], [7.1, 6.76, 9.01], [8.73, 3.59, 4.96], [10.87, 9.43, 2.45], [1.75, 0.55, 8.64], [6.17, 10.95, 7.57], [3.64, 10.18, 6.5], [3.3, 5.54, 5.53], [4.12, 3.24, 4.63], [8.7, 10.73, 6.45], [2.55, 5.92, 0.71], [0.79, 3.77, 1.14], [3.65, 9.99, 9.72], [10.26, 5.98, 1.39], [10.95, 1.68, 10.58], [2.21, 10.94, 0.65], [0.35, 1.06, 2.25], [7.58, 5.22, 0.44], [5.05, 5.29, 10.34], [1.4, 8.62, 0.02], [10.04, 8.59, 7.37], [2.52, 4.82, 3.17], [8.68, 6.34, 3.94], [6.12, 0.46, 10.22], [7.64, 2.54, 0.61], [4.9, 7.7, 10.6], [7.28, 2.36, 6.84], [6.24, 4.96, 5.18], [5.42, 5.39, 7.55], [4.97, 4.68, 1.72], [0.21, 5.66, 3.74], [6.44, 3.25, 9.38], [2.23, 1.72, 6.47], [9.54, 4.04, 9.81], [10.37, 1.39, 4.71], [10.81, 7.88, 4.88], [3.21, 6.65, 8.58], [5.7, 2.38, 2.8], [8.81, 5.66, 7.02], [2.96, 4.17, 7.76], [5.95, 7.02, 2.04], [0.92, 3.12, 8.59], [8.08, 9.13, 8.87], [7.29, 0.12, 1.73]], "Ta": [[5.99, 0.58, 3.11], [2.65, 2.16, 8.22], [4.6, 4.39, 6.14], [4.16, 0.68, 10.91], [1.39, 1.96, 0.9], [1.56, 9.82, 9.54], [8.65, 7.33, 8.1], [0.77, 8.77, 6.27], [10.08, 7.53, 3.19], [5.18, 6.73, 8.85], [6.16, 3.82, 0.22], [1.95, 9.13, 1.8], [8.73, 1.77, 5.68], [10.18, 2.48, 9.09], [1.19, 5.45, 1.94]], "Te": [[7.56, 9.46, 5.38], [1.73, 5.52, 8.37], [6.85, 8.63, 1.57], [3.84, 9.3, 4.78], [9.72, 10.98, 2.41], [1.31, 1.42, 4.84]], "Ti": [[7.76, 0.86, 0.05], [9.22, 10.31, 8.31], [9.24, 5.54, 10.9], [4.62, 10.07, 8.03], [1.54, 5.09, 4.93], [4.09, 3.38, 2.86]]}}, "density": {"method": "The volume that VASP's r²SCAN+rVV10 gave after the learned potential's quench.", "known_error": "It was 4% from the measured density (root mean square) in 45 oxide glasses and dense films.", "g_per_cm3": 6.46}, "thermal_conductivity": {"method": "Calculated by the harmonic theory of Allen and Feldman, in r²SCAN+rVV10 without spin, by our plane-wave PAW DFT code. That relaxed the cell's atoms again at its volume, to 0.003 eV/Å, and found its force constants by perturbation theory, at 500 eV and Γ. They were interpolated to 4×4×4 wavevectors, with the long-ranged forces of the Born charges. A mode's diffusivity sums its couplings to the others by the heat flux, and we gave that sum's delta function a Gaussian's standard deviation of 1.1 meV, which is four spacings of the lower half of the modes. The modes have Bose–Einstein statistics, and the structure is frozen at every temperature. Anharmonicity, the long free paths of sound waves, any electrons' heat and a film's interfaces are left out.", "known_error": "It usually reads low, and it failed its check on films. For about 55 bulk oxide glasses at room temperature, it gave a median 0.8 of the measured value, and 0.65 to 1.1 for eight in ten. About a quarter of those were measured as diffusivities, which we multiplied by our own heat capacities. For 19 oxide and nitride films the median was 0.8 too, but that range was 0.5 to 1.6, and it predicted the changes between one laboratory's films no better than assuming none. In–Zn and In–Ga–Zn oxides read 0.45 to 0.75, and no oxide of Hf or Zr could be checked. Other temperatures are nearly unchecked, and the cold values can be much lower still, as Si₃N₄'s was at 100 K.", "cautions": ["Some of these results are doubtful; see the notes after them."], "at_300_k_w_per_m_k": 0.742, "along_x_y_and_z_at_300_k_w_per_m_k": [0.747, 0.727, 0.754], "by_temperature_w_per_m_k": {"100 K": 0.385, "150 K": 0.522, "200 K": 0.62, "250 K": 0.691, "300 K": 0.742, "400 K": 0.809, "500 K": 0.848, "600 K": 0.872}, "notes_on_the_results": {"cautions": ["In this cell, some interpolated modes away from Γ are imaginary, and are left out."]}}, "dielectric_response": {"method": "Perturbation theory in r²SCAN+rVV10 by our DFT code, on a shifted 2×2×2 mesh, with the ions' part from the harmonic modes at Γ. One soft mode can dominate that part in a cell.", "known_error": "These weren't themselves checked against measurements. In 356 oxide cells both constants were a median 2% above those of a method in VASP, whose static constant erred by about 25% against measured oxides. That one was 1.6 to 1.8 times too high for five of nine films with much La or Zr, and only 0.4 to 0.6 of the four highest measured constants, those of Nb₂O₅, SrTa₂O₆, LaLuO₃ and a bismuth borate.", "electronic_dielectric_constant": 4.81, "static_dielectric_constant": 24.1, "mean_born_charges_e": {"Nb": 6.14, "O": -2.58, "Ta": 6.88, "Te": 4.5, "Ti": 4.93}}, "run_times": ["r²SCAN+rVV10 relaxation, perturbation theory with a field and Allen–Feldman sums in our DFT code (99 atoms): 535 s on 16 vCPUs (AMD EPYC)."]}